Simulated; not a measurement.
{"film": "amorphous InGaZnO₄", "defect": "one added H", "series": "Added H atoms in amorphous InGaZnO₄, from site to site", "method": "Plane-wave PAW DFT in our DFT code, at the one k-point (¼, ¼, ¼) and at the film's own fixed lattice. r²SCAN found the structures, with the middle of a smooth cutoff at 330 eV in the searches and then at 540 eV. HSE06, DD-PBE0 and HISS are single points at those structures, at 510 eV. DD-PBE0 has 1/ε∞ = 0.276 of exact exchange, by the film's calculated ε∞, and HISS is a double range-separated hybrid. An even number of electrons was relaxed without spin, and then tested for a lower magnetic state in r²SCAN, but in the hybrids only at saddles with a narrow gap. \"HSE06, relaxed\" is no single point, but has each structure converged again in HSE06. At each charge DFT relaxed starting structures about the site, and for a full shell that stayed there a learned potential proposed more. The lowest form at the site was taken, which needn't be the lowest in the cell. Where hops were searched, it then settled, step by step, into any lower minimum that it reaches with its electrons kept, either over less than 0.2 eV or, if that minimum is no hop away, by a way no higher than its lowest hop. Values are for the settled form unless they say otherwise. H was searched throughout one sphere, of radius 3.5 Å about an O, so its forms lie at different places. At +1 it's a hydroxyl. At −1 it was searched as H⁻ on metal, and separately as a hydroxyl beside two electrons that metals trap within 4.2 Å of the H, and a level takes the lower of those in each method unless it says otherwise. That second search mostly began by drawing two metals together as the O between them made way. It had no learned potential, hops or settling, so how fast its form arises is unknown, and charge 0 wasn't started from it. A formation energy has the Fermi level at the conduction edge, counts O from ½O₂ and H from ½H₂ at rest, and has Kumagai and Oba's correction for a charge's images. A level (q/q′) is the Fermi level at which those charges tie. Levels are counted from the same method's conduction edge in the perfect cell, with its atoms at rest, so a negative one is in the gap and a positive one in the band. That edge is at Γ, from a 2×2×2 mesh. Electrons that spread over more than a quarter of the atoms are the band's, and give no value. Atoms' shares and charges, lengths and harmonic wavenumbers are r²SCAN's. A free energy adds the ideal gas and three modes for each atom that comes or goes, and no other change in the film's vibrations or edges. To see whether the glass itself had relaxed, each full shell's form was undone, with any missing O put back in the best of up to 25 holes. A form one hop away wasn't, and may include such a gain. It's the end of one of the lowest few hops, and others may end lower. In, Ga and Zn count as bonded to O within 2.65, 2.35 and 2.5 Å, and to H within 2.45, 2.2 and 2.25. A bond to O is broken or made if it passes that by 0.15 Å on both sides. Coordinates are in Å from the O, the vacant site, the H or the middle of two H.", "film's_making": "The film is modelled by 8 cubic, periodic and stoichiometric cells of 168 atoms, with no surface and no hydrogen of their own. A learned potential cooled each from a melt, at 10 K/ps from 1,900 to 700 K, at no pressure. r²SCAN relaxed the cells to zero pressure, though a cube keeps a shear stress of about 1 GPa, and aged them: it put a vacancy (neutral, and +2) or a proton at each O, or a hydride beside each metal atom, relaxed, undid that and relaxed again, and kept any form that was over 0.04 eV lower with no O–O or metal–metal bond. A wider search can still find lower ones. A sputtered or ALD film isn't made so, and its structure may differ.", "known_errors": "At 34 sites r²SCAN's search was repeated with twice the effort and another seed. Of their 60 forms, 49 kept their energy within 0.05 eV. Seven came out lower, by up to 0.4 eV (about 30% of r²SCAN's gap), and four higher, by up to 0.75. Forms in five compositions were relaxed again in cells eight times as large, in r²SCAN at the lower cutoff and with no new search. Some bare vacancies then gave their electrons to the band, and fell by 0.4 to 1.5 eV (30% of r²SCAN's gap or more), so the small cell can hold forms that a film wouldn't. They were all three neutral ones whose filled level lay within 0.3 eV of the conduction edge, three of 13 from there to 0.7, and seven of nine at +1 within 0.6, but none of 13 deeper forms. With electrons kept at the defect, 39 levels moved by 0.05 eV (root mean square; 4% of that gap), and 81 formation energies by 0.06, but 20 others, in which more than five atoms move over 0.5 Å, by 0.18 (15%). At the same structures, 16 r²SCAN levels differed in VASP by 0.04 eV, and 40 formation energies by 0.07 (root mean squares; 3 and 5% of the gap). From each method's conduction edge, 29 levels lay on average 0.57 eV higher in r²SCAN than in the RPA with G₀W₀'s edge, and 0.40 higher in HSE06 (19 and 14% of G₀W₀'s gap). DD-PBE0's and HISS's differed from the RPA's by 2 and 5% of it (root mean squares), though their gaps are 17% wider. Those tests were made before the hydroxyl was searched at −1. With about twice the starts its energy stayed within 0.05 eV at 17 of 24 sites, fell at six, by up to 0.3 eV (about 25% of r²SCAN's gap), and rose at one, by 0.4. A site then also starts from the whole cell's other minima, which lowered about one in eight, by a median of 0.3 eV and up to 1.2. Others may be missed by as much. In cells eight times as large, 20 forms with two electrons trapped beside one H were relaxed again too. Five of the nine whose filled level lay over r²SCAN's conduction edge or within 0.3 eV of it gave them to the band, but none of 11 deeper ones. With their electrons kept, their levels moved by 0.05 eV (root mean square; 3% of r²SCAN's gap). With the hydroxyl, 13 r²SCAN levels differed in VASP by 0.02 eV (2% of the gap), and 11 lay on average 0.57 eV over the RPA's, HSE06's 0.36 over, DD-PBE0's 0.04 under and HISS's 0.06 over (19, 12, 1 and 2% of G₀W₀'s gap). The correction for images puts its whole charge at the H, which by a model of two point charges lowers its level by about 0.02 eV.", "lab_check": "We found no measured thermodynamic level or formation energy of this defect in an amorphous film, so those and their trends with composition are unchecked. r²SCAN and HSE06 make H a shallow donor in crystalline ZnO, In₂O₃ and β-Ga₂O₃, as H or muonium is observed to be, while DD-PBE0 and HISS put its (+1/−1) level 0.3 eV under β-Ga₂O₃'s conduction edge. In dense amorphous InGaZnO₄ each method makes the lowest H⁺ stabler than the lowest H⁻ up to the conduction edge, in all eight cells, and in HSE06 no neutral atom was stable at any of 58 sites, as measured carriers and muons imply. A hydroxyl beside two trapped electrons, which was searched after that check, is stabler than the cell's lowest H⁺ at the edge in one of them in DD-PBE0 and HISS, and in none in r²SCAN or HSE06. With no bar set, H⁻'s filled level there (at the 50 or so sites where it stood out from the valence band) was on average 27% shallower in HSE06 than a measured state that grows with H but may be OH's, and 3 to 6% deeper in HISS and DD-PBE0. Five of hydrogen's harmonic wavenumbers in crystalline ZnO and In₂O₃ were 5.3% from measured ones in r²SCAN (root mean square, with the stretches' anharmonicity taken out), which just misses our bar of 5%. HSE06's gap of amorphous InGaZnO₄ is 21% under measured ones, and DD-PBE0's and HISS's are 8 to 9% over.", "cell": {"atoms": "In24 Ga24 Zn24 O96", "side_Å": 12.96, "film's_density_g/cm³": 5.84}, "site": "cell 4, site 122, an O that was chosen at random, apart from its cell's others", "cell's_gap_eV": {"r²SCAN": 1.54, "HSE06": 2.65, "DD-PBE0": 3.6, "HISS": 3.55, "HSE06, relaxed": 2.73}, "calculated_static_permittivity_in_the_correction": 13.1, "charges": [{"charge": "+1", "starting_structures": "57, of which 16 went to another place or bonding", "hydrogen_is": "a hydroxyl", "hydrogen": [{"nearest_O_Å": 0.97, "next_O_Å": 2.41, "between_those_O_Å": 2.82, "nearest_O's_metals": "Zn at 2.03 Å (4 O), Zn at 2.07 Å (5 O), In at 2.35 Å (6 O)", "Bader_charge_e": 0.58}], "from_the_chosen_site_Å": 4.08, "film's_change": {"furthest_move": "In by 0.23 Å"}, "atoms_within_3.5_Å_xyz": "H 0.00 0.00 0.00; O 0.37 -0.73 -0.52; O -2.37 -0.46 0.07; In -1.48 -0.47 -1.93; Zn 0.38 -2.35 0.76; Zn 2.07 -0.09 -1.44; O -1.31 1.53 -1.60; O 1.52 1.86 1.36; Ga 2.43 0.21 1.46; O 1.29 -0.89 2.40; Zn -0.63 -0.66 2.94; In -2.81 1.29 1.08; O 2.06 1.82 -1.79; O -1.21 -2.30 2.03; O -1.51 1.03 2.76; O 3.28 -0.63 0.07; Zn -0.28 2.53 2.18", "H's_wavenumbers_cm⁻¹": [3677, 874, 760], "formation_energy_eV": {"r²SCAN": -0.69, "HSE06": -0.5, "DD-PBE0": -0.11, "HISS": -0.15, "HSE06, relaxed": -0.47}, "of_which_the_images'_correction_in_r²SCAN_eV": 0.12, "to_add_for_a_free_energy_eV": {"for its H, against 0.05 bar of H₂": {"100 °C": 0.45}}}, {"charge": "0", "searched_without": "any start from the hydroxyl beside trapped electrons, which with one electron may be a form too, and the lowest", "starting_structures": "2, of which 1 gave electrons to the conduction band", "hydrogen_is": "H on metal", "hydrogen": [{"nearest_O_Å": 2.396, "its_metals": "Zn at 1.76 Å (4 O)", "Bader_charge_e": -0.17}], "from_the_chosen_site_Å": 3.31, "film's_change": {"furthest_move": "Zn by 0.19 Å"}, "formation_energy_eV": {"r²SCAN": 2.13, "HSE06": 2.43, "DD-PBE0": 2.46, "HISS": 2.56, "HSE06, relaxed": 2.39}}, {"charge": "−1", "searched_as": "H⁻ on metal", "starting_structures": "45, of which 10 gave electrons to the conduction band and 9 went to another place or bonding", "hydrogen_is": "H on metal", "hydrogen": [{"nearest_O_Å": 2.504, "its_metals": "In at 1.90 Å (5 O), Zn at 2.12 Å (4 O), Ga at 2.14 Å (4 O)", "Bader_charge_e": -0.5}], "from_the_chosen_site_Å": 3.0, "film's_change": {"furthest_move": "In by 0.38 Å"}, "atoms_within_3.5_Å_xyz": "H 0.00 0.00 0.00; In -0.02 -1.18 -1.50; Zn 0.97 1.20 1.45; Ga -1.19 1.65 -0.68; Zn -1.47 -0.27 1.69; O -2.41 0.63 0.29; O -0.41 1.09 -2.24; O 0.03 2.51 0.42; O 0.44 -2.49 0.36; O 0.18 -0.22 2.62; O 2.59 0.15 0.98; O 1.99 -0.74 -2.09; O -1.85 -2.09 -1.09; In 1.70 -1.65 2.00; Zn 3.15 -0.83 -0.48; Zn 1.55 1.10 -2.80", "H's_wavenumbers_cm⁻¹": [1284, 960, 716], "highest_filled_Kohn–Sham_level_with_over_8%_on_H,_where_near_or_over_the_valence_edge_eV": {"r²SCAN": -1.12, "HSE06": -2.02, "DD-PBE0": -2.94, "HISS": -2.8, "HSE06, relaxed": -2.05}, "formation_energy_eV": {"r²SCAN": 1.24, "HSE06": 1.05, "DD-PBE0": 0.63, "HISS": 0.7, "HSE06, relaxed": 1.02}, "of_which_the_images'_correction_in_r²SCAN_eV": 0.1, "a_lower_form_one_hop_away": {"hop": "H moves among the metals", "barrier_in_r²SCAN_eV": 0.74, "formation_energy_eV": {"r²SCAN": 1.11, "HSE06": 0.96, "DD-PBE0": 0.54, "HISS": 0.55, "HSE06, relaxed": 0.93}}, "to_add_for_a_free_energy_eV": {"for its H, against 0.05 bar of H₂": {"100 °C": 0.3, "250 °C": 0.42}}}, {"charge": "−1", "searched_as": "a hydroxyl beside two trapped electrons", "starting_structures": "94, of which 59 gave electrons to the conduction band, 15 went to another place or bonding and 1 trapped their charge elsewhere in the film", "hydrogen_is": "a hydroxyl", "hydrogen": [{"nearest_O_Å": 0.975, "next_O_Å": 1.8, "between_those_O_Å": 2.74, "nearest_O's_metals": "Zn at 2.10 Å (5 O), In at 2.12 Å (6 O), In at 2.25 Å (6 O)", "Bader_charge_e": 0.59}], "trapped_electrons": {"of_the_highest_filled_level": "In with 4 O has 23% (and gains 0.73 e), Zn with 3 O has 19% (and gains 0.39 e)", "closest_of_those_metals": "In–Zn at 2.68 Å, against 3.39 in the perfect film"}, "from_the_chosen_site_Å": 1.47, "film's_change": {"furthest_move": "O by 2.70 Å", "move_over_0.5_Å": "4 O", "bonds_broken": "3 In–O and 2 Zn–O", "bonds_made": "3 In–O, 2 Ga–O and 2 Zn–O"}, "atoms_within_3.5_Å_xyz": "H 0.00 0.00 0.00; O 0.18 0.82 0.50; O 0.16 -1.27 -1.27; Zn -0.13 0.57 -2.02; O -1.94 0.81 -1.10; Ga 1.23 -2.08 0.03; In 0.41 0.15 2.50; Zn -2.45 -0.76 0.08; Zn -1.18 2.37 0.13; O -1.74 -0.59 2.00; O 0.61 -1.99 1.76; O 2.61 -0.86 -0.09; In 1.94 2.16 0.11; O 1.33 1.83 -1.91; O 2.46 1.01 1.98; O 0.49 3.13 1.36", "H's_wavenumbers_cm⁻¹": [3453, 1154, 744], "trapped_electrons'_Kohn–Sham_level_eV": {"r²SCAN": -0.55, "HSE06": -1.15, "DD-PBE0": -1.99, "HISS": -1.64, "HSE06, relaxed": -1.23}, "formation_energy_eV": {"r²SCAN": 1.41, "HSE06": 1.24, "DD-PBE0": 0.86, "HISS": 1.12, "HSE06, relaxed": 1.21}, "of_which_the_images'_correction_in_r²SCAN_eV": 0.03, "to_add_for_a_free_energy_eV": {"for its H, against 0.05 bar of H₂": {"100 °C": 0.45}}, "relaxed_at_+1,_in_r²SCAN_at_the_lower_cutoff": {"over_the_form_given_at_+1_eV": 2.06, "film's_furthest_atom_from_its_first_place_Å": 2.67}}], "level_(+1/−1)_from_the_conduction_edge_eV": {"r²SCAN": 0.96, "HSE06": 0.77, "DD-PBE0": 0.37, "HISS": 0.42, "HSE06, relaxed": 0.74}, "that_level_with_each_form_at_−1_eV": {"searched as H⁻ on metal": {"r²SCAN": 0.96, "HSE06": 0.77, "DD-PBE0": 0.37, "HISS": 0.42, "HSE06, relaxed": 0.74}, "searched as a hydroxyl beside two trapped electrons": {"r²SCAN": 1.05, "HSE06": 0.87, "DD-PBE0": 0.48, "HISS": 0.64, "HSE06, relaxed": 0.84}}, "that_level_with_the_lower_forms_one_hop_away_eV": {"r²SCAN": 0.9, "HSE06": 0.73, "DD-PBE0": 0.32, "HISS": 0.35, "HSE06, relaxed": 0.7}, "stable_charge_at_the_conduction_edge,_before_any_hop": {"r²SCAN": "+1", "HSE06": "+1", "DD-PBE0": "+1", "HISS": "+1", "HSE06, relaxed": "+1"}, "those_methods_agree_on_it": true, "notes": ["At charge +1, it settled outside the places or the bonding that were searched, and the values are for where it went.", "In the second form at −1, the film doesn't go back once the defect is undone, but in r²SCAN stays 1.59 eV over where it began."], "note_on_the_runs": "A run of rough relaxations has up to four, with the time of all and the steps of the longest.", "run_times": ["rough r²SCAN relaxations of a search, in our DFT code, 47 runs (168 to 169 atoms): 55 to 2,031 s each on 4 vCPUs (AMD EPYC, Intel Xeon).", "relaxations with a learned potential, and not DFT, 2 runs (169 atoms): 8 to 14 s each on one shared H100.", "rough r²SCAN relaxations of a search, in our DFT code, 12 runs (168 to 169 atoms): 50 to 279 s each on 8 vCPUs (AMD EPYC).", "r²SCAN relaxation and single point, in our DFT code, 5 runs (168 to 169 atoms): 219 to 842 s each on 8 vCPUs (AMD EPYC, Intel Xeon).", "single points in HSE06, DD-PBE0, HISS, with the search for lower states, in our DFT code, 3 runs (169 atoms): 41 to 88 s each on one H100.", "HSE06 relaxation and single point, in our DFT code, 2 runs (169 atoms): 24 to 27 s each on one H100.", "r²SCAN force constants by finite differences, in our DFT code, 3 runs (169 atoms): 175 to 460 s each on 8 vCPUs (AMD EPYC).", "single points in HSE06, DD-PBE0, HISS, with the search for lower states, in our DFT code, 2 runs (168 to 169 atoms): 51 to 75 s each on one H200.", "HSE06 relaxation and single point, in our DFT code, 3 runs (168 to 169 atoms): 20 to 39 s each on one H200.", "the molecule H₂ in each method, in our DFT code (2 atoms): 114 s on 8 vCPUs (AMD EPYC).", "r²SCAN relaxation and single point, in our DFT code (168 atoms): 13 s on one H200.", "single points in r²SCAN, HSE06, DD-PBE0, HISS, with the search for lower states, in our DFT code (168 atoms): 118 s on one H200.", "single points in HSE06, with the search for lower states, in our DFT code (168 atoms): 38 s on one H200."]}